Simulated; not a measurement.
{"formula": "Sn2O(CN2)", "space_group": "Pccn", "property": "point defect", "of": {"defect": "In on Sn's site"}, "method": {"name": "HSE06 supercell at one k-point, with the atoms held where r²SCAN left them after a search in PBEsol, and corrected for its size", "program": "VASP 6.6.1, with our DFT code for the band gap and the permittivities, and pydefect 0.10.1 for the correction", "known_error": "Twenty donors' levels were 0.13 eV from measured ones on average, but the eight deeper than 0.1 eV were 0.3 off and the worst 1.2; it binds localised holes less deeply than our study in r²SCAN, by up to 2 eV in the widest gaps."}, "notes": ["Charges from +1 to −1 were calculated, in a supercell of 96 atoms whose images lie 11.1 Å apart. There, at one mean-value k-point, away from Γ, VASP relaxed nine defect structures with PBEsol, and then, with r²SCAN, the best at each charge that the defect held. A relaxation stops, often at its first step in the second functional, once it is predicted to gain under 4 meV more in the first or 8 meV in the second, and that gain is counted. One that runs out of steps may have up to 50 meV left. The size correction (after Kumagai and Oba) uses a static permittivity of 12 to 69 by axis.", "VASP then ran HSE06 on four of the defect's structures and on the perfect cell, with the atoms held. Those are the states that were stable in r²SCAN or might become so, and the hybrid hasn't tested any other charge. The valence-band top is the perfect cell's highest level, moved by r²SCAN's step from its k-point to the true top, and the gap of 2.0 eV is HSE06's by our DFT code. These values leave out spin–orbit coupling, which hardly changes the ground state's gap.", "Only the nearest neighbours are listed, so longer bonds may be left out.", "The remaining notes are on the crystal's structure and ground state.", "The gap in r²SCAN is typically 20 to 30% too narrow, by our tests."], "caution": "Some of these results are doubtful; see the notes after them.", "structure": {"cell": {"a": 5.46, "b": 13.506, "c": 5.561}, "sites": [["Sn", "8e", 0.0476, 0.1505, 0.4651], ["C", "4a", 0, 0, 0], ["O", "4c", 0.25, 0.25, 0.2504], ["N", "8e", 0.1231, 0.0665, 0.0874]], "relaxed_in": "r²SCAN", "starting_structure": "a calculated one from the Materials Cloud three-dimensional crystals database, as copied in the data set Massive Atomic Diversity"}, "values": {"host_band_gap_eV": 2.0, "stable_charges": [1, 0, -1], "further_charges_may_be_stable": true, "transition_levels": [{"charges": "+1/0", "above_valence_band_eV": 0.24, "below_conduction_band_eV": 1.75}, {"charges": "0/-1", "above_valence_band_eV": 0.33, "below_conduction_band_eV": 1.66}]}, "ground_state": {"method": "r²SCAN", "program": "our DFT code", "energy_above_hull_meV_per_atom": 78, "magnetic_order": "none"}, "notes_on_the_results": {"notes": ["As the Fermi level rises through the gap, the defect's charge goes from +1 to 0, then −1. (+1/0) lies 0.24 eV above the valence-band top and 1.75 eV below the conduction-band bottom. (0/−1) lies 0.33 eV above the valence-band top and 1.66 eV below the conduction-band bottom.", "Counting from the valence-band top, the study from r²SCAN's energies, in the same gap, has (0/−1) at 0.50 eV. That study's energy at a charge of 0 isn't plain r²SCAN's, whose self-interaction tends to spread a carrier. The trapped hole's energy is taken from its orbital, as calculated in the same structure without that carrier.", "At a charge of −1, it has 2 O at 2.30 to 2.55 Å and 2 N at 2.52 to 2.61 Å, where Sn had 2 O at 2.11 to 2.35 Å and 2 N at 2.23 to 2.42 Å, and lies 0.3 Å off the site. At a charge of 0, with one unpaired electron and 54% of the atoms' spin on one In, it has 2 O at 2.16 to 2.33 Å and 2 N at 2.24 to 2.35 Å, where Sn had 2 O at 2.11 to 2.35 Å and 2 N at 2.23 to 2.42 Å. At a charge of +1, it has 2 O at 2.07 to 2.12 Å and 2 N at 2.15 Å, where Sn had 2 O at 2.11 to 2.35 Å and 2 N at 2.23 to 2.42 Å, and lies 0.4 Å off the site.", "With self-interaction taken out, the study in r²SCAN traps a hole 0.50 eV from the valence-band top, at a charge of 0. Methods can differ by half an eV or more on such a carrier, even on one structure.", "No starting structure put a second hole into the first one's distortion, so a state with two may lie lower than any here, which would deepen its level or add one.", "The charge 0 is stable by only 0.05 eV, which is within this method's error, so it may not be stable at all."]}, "run_times": {"this_property": ["Our DFT code, r²SCAN single point (24 atoms, 24 k-points): 17 s on 4 vCPUs (AMD EPYC).", "Our DFT code, HSE06 single point with band energies (24 atoms, 24 k-points, bands at 3 k-points): 3.6 min on 16 vCPUs (AMD EPYC).", "Our DFT code, r²SCAN single point with band energies (24 atoms, 64 k-points, bands at 4 k-points): 27 s on 4 vCPUs (AMD EPYC).", "Our DFT code, r²SCAN DFPT Γ-point phonons, permittivity and Born charges with their ground state (24 atoms, 40 k-points, further k-points of its own for the field's response): 1.8 min on 16 vCPUs (AMD EPYC).", "Our DFT code, r²SCAN DFPT Γ-point phonons with their ground state (24 atoms, 168 k-points): 3.5 min on 16 vCPUs (AMD EPYC).", "pydefect, finite-size charge corrections, 16 runs: 2 to 5 s each on 4 vCPUs, summing to 53 s.", "Its runs, timed or not, include those on the perfect crystal, and the semilocal search for the defect's structures."]}}